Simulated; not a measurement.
{"formula": "CaNi7O12", "space_group": "Im-3", "property": "vacancy", "of": {"defect": "O vacancy", "charge": 0}, "method": {"name": "r²SCAN+U (U = 2.4 eV on Ni) supercell, relaxed in a fixed cell", "program": "dft", "known_error": ""}, "notes": ["It is in a ferromagnetic supercell of 80 atoms that repeats every 10.1 Å.", "The crystal is a metal, so the vacancy's electrons weren't started on chosen atoms, where a U might hold them.", "With a U, the energy of elemental O has a shift that is fitted to measured formation enthalpies.", "The remaining notes are on the crystal's structure and ground state.", "r²SCAN+U can choose the wrong magnetic order, or give one to a crystal that really has none."], "caution": "Some of these results are doubtful; see the notes after them.", "structure": {"cell": {"a": 7.161}, "sites": [["Ca", "2a", 0, 0, 0], ["Ni", "6b", 0, 0.5, 0.5], ["Ni", "8c", 0.25, 0.25, 0.25], ["O", "24g", 0, 0.1789, 0.3116]], "relaxed_in": "r²SCAN+U (U = 2.4 eV on Ni)", "starting_structure": "a calculated one from the Open Quantum Materials Database"}, "values": {"formation_energy_with_its_atom_put_in_its_element_eV": 1.31, "the_same_with_no_atom_moved_eV": 1.98, "element_as": "O₂'s fitted energy", "change_of_net_moment_muB": 2.0}, "ground_state": {"method": "r²SCAN+U", "program": "dft", "energy_above_hull_meV_per_atom": 72, "magnetic_order": "ferromagnetic"}, "notes_on_the_results": {"notes": ["Relaxing moves the nearest atoms: 3 Ni by 0.08 Å outwards on average. The distances that shorten by 0.4 Å or more, to under 3.6 Å, are 2 O–O from 3.75 to 3.32 Å.", "The vacancy is set against the supercell relaxed without it, which lies 0.05 eV under the undistorted crystal. A learned potential (PET-OMat) finds the crystal itself ready to distort, as DFT does, so DFT started from the undistorted crystal. Other minima weren't looked for, and one may be lower.", "The crystal lies above a mixture that has elemental O, so O's chemical potential in it may be above the element's, which would raise the energy by as much.", "The remaining notes are on the crystal's structure and ground state.", "The Ni ions lie on a symmetry axis and, by a rough count from the net moment, may have their d level partly filled, and no run started from a Jahn–Teller distortion that alternates from ion to ion. So r²SCAN+U could have missed a gap that needs such a distortion, or an order of the orbitals or charges.", "The crystal comes out as a metal with its U, which suits insulators: a U favours moments, and an order of charges or orbitals that would open a gap can be missed."]}, "run_times": {"this_property": ["The learned potential PET-OMat, relaxations of a supercell with a vacancy (79 atoms, 1 defect position): 73 s on 16 vCPUs (AMD EPYC).", "r²SCAN+U relaxation in a fixed cell, 2 runs (3×3×3 k-mesh, spin-polarised): 3.4 min (80 atoms, 6 steps) and 3.9 min (79 atoms, 9 steps) on 16 vCPUs (AMD EPYC).", "r²SCAN+U single point, 4 runs (spin-polarised): from 16 s (20 atoms, 864 k-points) to 11 min (79 atoms, 6×6×6 k-mesh) on 16 vCPUs (AMD EPYC), summing to 24 min.", "r²SCAN+U single point (20 atoms, 108 k-points, spin-polarised): 15 s on 4 vCPUs (AMD EPYC).", "Together these used 8.6 vCPU-hours.", "Its runs, timed or not, include those on the perfect crystal, but not any shared ones behind its element's energy."]}}